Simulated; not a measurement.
{"formula": "Cu(IO3)(OH)", "space_group": "Pnma", "property": "altermagnetism and spin splitting", "method": {"name": "r²SCAN+rVV10", "program": "dft", "known_error": "Its classing of a given order agreed with a second analysis for all 137 antiferromagnets in our tests, and r²SCAN overstated the largest splitting by 40% in the one metal that we set against photoemission (Yang et al., arXiv:2405.12575)."}, "notes": ["In the calculated order, spins are opposed in all of the Cu–Cu pairs at 3.38 Å and in none at 4.48 Å. The real crystal's pattern can be another.", "A mean splitting is over a k-mesh with points where symmetry allows no splitting, which in our tests made it typically 5% too low, and can hide most of a small one.", "The remaining notes are on the crystal's structure and ground state.", "Without a U, the gap in r²SCAN+rVV10 of a compound with moments on an open d shell can be several times too narrow.", "r²SCAN+rVV10 can choose the wrong magnetic order, or give one to a crystal that really has none."], "caution": "The crystal's structure or ground state is in some doubt; see the notes after the results.", "values": {"is_altermagnet": true, "largest_spin_moment_within_a_sphere_μB": 0.67, "wave_type": "d", "mean_splitting_in_the_top_1_eV_of_filled_states_eV": 0.021, "mean_splitting_in_the_bottom_1_eV_of_empty_states_eV": 0.012, "largest_splitting_in_those_filled_states_eV": 0.173, "is_clearly_below_other_sorts_of_order": true, "best_other_order_less_best_altermagnet_meV_per_magnetic_atom": 0.6}, "structure": {"cell": {"a": 10.945, "b": 6.753, "c": 4.479}, "sites": [["Cu", "4a", 0, 0, 0], ["H", "4c", -0.0051, 0.25, 0.4107], ["I", "4c", 0.2397, 0.25, 0.0245], ["O", "4c", 0.0254, 0.25, 0.2042], ["O", "4c", 0.3797, 0.25, 0.8098], ["O", "8d", 0.1592, 0.051, 0.8149]], "relaxed_in": "r²SCAN+rVV10", "starting_structure": "a measured one from the Crystallography Open Database"}, "ground_state": {"method": "r²SCAN+rVV10", "program": "dft", "energy_above_hull_meV_per_atom": 0, "magnetic_order": "antiferromagnetic"}, "notes_on_the_results": {"notes": ["It is an altermagnet, of d-wave type. No translation or inversion takes one spin's atoms to the other's, but a twofold screw rotation does. So the two spins' bands are split, with a sign that changes across two surfaces through Γ. Of the orders that were searched, the best that isn't an altermagnet lies 0.6 meV per Cu higher. That compares the best order of each sort on the structure and k-points of the search's rougher runs, and so leaves out what each gains by relaxing. An order that alternates from cell to cell is no altermagnet. For each of the 7 distinct ways to double the cell, the one that is most like this order was also run, with no atom moved from this order's own relaxed structure. The lowest of those, which alternates across the (100) planes, lies 0.6 meV per Cu higher. The energy that is given for the best other order counts the lowest of the doubled cells too.", "The splittings leave out spin–orbit coupling, and are between each band and the same band of the other spin at its k-point. The largest splitting found in the top 1 eV of the filled states is 0.17 eV, between −0.75 and −0.57 eV from the valence top, at a point near k = (0, 0.25, 0.29). Bands are paired in order of energy, which understates a splitting where they cross. Here k is in the reciprocal axes of the conventional cell.", "The remaining notes are on the crystal's structure and ground state.", "Its cell's c ends 6% shorter than in the measured structure from which it began. The calculation leaves out thermal and zero-point expansion."]}, "run_times": {"this_property": ["r²SCAN+rVV10 single point, 8 runs (spin-polarised): from 19 s (28 atoms, 64 k-points) to 52 s (56 atoms, 32 k-points) on 16 vCPUs (AMD EPYC), summing to 4.7 min."]}}